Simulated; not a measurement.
{"formula": "Ca8Fe5Al3O20", "space_group": "P1", "property": "magnetic ground state among collinear orders", "method": {"name": "r²SCAN+U (U = 2.5 eV on Fe)", "program": "dft", "known_error": "On oxides and halides with a U in our tests, it told rightly whether a magnet has a net moment or is an antiferromagnet in 158 of 184, missed measured ordered moments by 0.3 μB on average, and gave an order to 10 of 11 that really have none. Its competing phases and elements may have used any of our builds. Put on one zero, their energies agreed within 0.13 meV per atom in nine of ten, but about one magnetic run in fifty ended in another state."}, "notes": ["The moments are spins alone, and a site's is that within a sphere whose radius is about 0.4 of its atom's shortest bond.", "A label such as Fe1 counts that element's sites, in the structure's order.", "In our tests on oxides, the gap in r²SCAN with a U missed measured ones by 0.5 eV on average, and was about as often too wide as too narrow."], "caution": "Some of these results are doubtful; see the notes after them.", "structure": {"cell": {"a": 5.428, "b": 8.341, "c": 10.579, "alpha": 108.48, "beta": 90.01, "gamma": 108.91}, "sites": [["Ca", "1a", 0, 0, 0], ["Ca", "1a", 0.0006, 0.9999, 0.4967], ["Ca", "1a", 0.2901, 0.5787, 0.1437], ["Ca", "1a", 0.2916, 0.5797, 0.6435], ["Ca", "1a", 0.5425, 0.9992, 0.7483], ["Ca", "1a", 0.5445, 1.0004, 0.2492], ["Ca", "1a", 0.8333, 0.5791, 0.3905], ["Ca", "1a", 0.8347, 0.5789, 0.8957], ["Fe", "1a", 0.231, 0.2893, 0.2971], ["Fe", "1a", 0.2341, 0.2934, 0.799], ["Fe", "1a", 0.6006, 0.2864, 0.5463], ["Fe", "1a", 0.603, 0.2889, 0.048], ["Fe", "1a", 0.917, 0.7891, 0.7001], ["Al", "1a", 0.4168, 0.789, 0.4457], ["Al", "1a", 0.4175, 0.79, 0.9541], ["Al", "1a", 0.9173, 0.7899, 0.1995], ["O", "1a", 0.1749, 0.8104, 0.081], ["O", "1a", 0.1784, 0.8092, 0.328], ["O", "1a", 0.1835, 0.8117, 0.5754], ["O", "1a", 0.19, 0.8136, 0.835], ["O", "1a", 0.225, 0.519, 0.3862], ["O", "1a", 0.2285, 0.521, 0.8941], ["O", "1a", 0.2794, 0.2889, 0.118], ["O", "1a", 0.2795, 0.2896, 0.6185], ["O", "1a", 0.5551, 0.2911, 0.3683], ["O", "1a", 0.5546, 0.2884, 0.8686], ["O", "1a", 0.6064, 0.0571, 0.5207], ["O", "1a", 0.6089, 0.061, 0.0293], ["O", "1a", 0.6453, 0.7665, 0.8233], ["O", "1a", 0.6498, 0.7653, 0.5638], ["O", "1a", 0.6551, 0.7689, 0.3178], ["O", "1a", 0.6605, 0.7703, 0.071], ["O", "1a", 0.8354, 0.5198, 0.139], ["O", "1a", 0.8408, 0.509, 0.6419], ["O", "1a", 0.9937, 0.0694, 0.7802], ["O", "1a", 0.9989, 0.0595, 0.2755]], "relaxed_in": "r²SCAN+U (U = 2.5 eV on Fe)", "starting_structure": "a calculated one from the Materials Project"}, "values": {"magnetic_order": "antiferromagnetic", "kind_of_order_is_decided_in_this_method": true, "net_moment_μB_per_formula_unit": 0.0, "site_moments_μB": {"Fe1": [3.7, -3.7], "Fe2": [3.69, -3.69], "Fe3": [3.68, -3.68], "Fe4": [3.71, -3.71], "Fe5": [3.93, -3.93], "O3": [0.1, -0.1], "O4": [0.1, -0.1], "O5": [0.17, -0.17], "O6": [0.17, -0.17], "O11": [0.17, -0.17], "O12": [0.17, -0.17], "O13": [0.1, -0.1], "O14": [0.1, -0.1], "O17": [0.17, -0.17], "O18": [0.1, -0.1], "O19": [0.1, -0.1], "O20": [0.17, -0.17]}, "list_of_orders": [{"order": "the ground state's order (spins opposed in all of the Fe1–Fe4 pairs at 3.32 Å, all of the Fe3–Fe5 pairs at 3.78 Å, all of the Fe2–Fe5 pairs at 3.79 Å and none of the Fe1–Fe4 pairs at 4.31 Å)", "energy_meV_per_magnetic_atom": -115}, {"order": "spins opposed in all of the Fe1–Fe4 pairs at 3.32 Å, all of the Fe3–Fe5 pairs at 3.78 Å, all of the Fe2–Fe5 pairs at 3.79 Å and all of the Fe1–Fe4 pairs at 4.31 Å", "energy_meV_per_magnetic_atom": -113}, {"order": "spins opposed in all of the Fe1–Fe4 pairs at 3.32 Å, none of the Fe3–Fe5 pairs at 3.78 Å, all of the Fe2–Fe5 pairs at 3.79 Å and none of the Fe1–Fe4 pairs at 4.31 Å", "energy_meV_per_magnetic_atom": -99}, {"order": "parallel spins", "energy_meV_per_magnetic_atom": 0}]}, "ground_state": {"method": "r²SCAN+U", "program": "dft", "energy_above_hull_meV_per_atom": 13}, "notes_on_the_results": {"notes": ["By their coarse meshes of k-points, the list's energies can be several meV off.", "Spins are opposed in all of the Fe1–Fe4 pairs at 3.32 Å and in all of the Fe1–Fe3 pairs at 3.32 Å. The spins form alternating (100) layers, 1.6 to 1.9 Å apart. The pairs that O bridges at over 140° are Fe–O–Fe at 3.77 Å (144 to 145°), all opposed.", "This is the lowest state found from 45 collinear starts. The list's distances and energies, per Fe, are from rougher runs with fewer k-points, on the structure relaxed from parallel spins. With the two compared states relaxed and with the full k-points, this state lies 122 meV per Fe below parallel spins. The list leaves out further states, from −99 up."]}}